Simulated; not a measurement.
{"material": "Cu(111) on ScPO₄(100) (zircon structure)", "family": "metal films on oxides and halides", "design": {"metal": "Cu(111)", "substrate": "ScPO4(100)"}, "interface": "Cu(111) on ScPO₄(100) (zircon structure)", "metal_structure": "fcc", "model": "A clean film on a clean face, at 0 K. It is strained to a common cell with at least six of its atoms to a layer, and never to a smaller one or a multiple of that, even where the two lattices match, so it usually meets the face at many different sites. The work of adhesion is the work to part them, or twice the metal's surface energy if that is less. The contact angle follows from it by the Young–Dupré equation.", "method": "r²SCAN+rVV10 with PAW at 450 eV, in the DFT code. The learned potential PET-MAD searched for the face's reconstruction and the film's placing, and DFT relaxed the lowest that it found, with the ceramic's lower half held and the film's outer layers rigid. There is no dipole correction. Each material's crystal and surface energy, and an insulator's band edges, were calculated once beforehand, and aren't among this design's timed runs.", "check_against_measurements": {"summary": "The work of adhesion was compared with published wetting, mostly read at second hand (Harding 1970, Ogino 1973, Li 1992, Gladkikh 2015, and others). Nearly all is of liquid drops, whose works were divided by 0.78, the median ratio of the liquids' measured tensions to the calculated surface energies. On 46 pairs, changes were 0.73 J/m² off, against 0.84 for predicting none, but changes of substrate alone were no better than predicting none, and Fe, Co and Ni on silica came out about 1 J/m² too low. So the least change is supported only for a change of metal. A single contact angle, fitted to all pairs, does better, at 0.60. Pairs that reacted in the laboratory were left out, though some are allowed here, such as Ti on MgO. The angle was not scored, and the height and the barrier are unchecked. Three pairs that were found later, on Y₂O₃ and BaTiO₃, were missed by 0.4 to 0.6 J/m², and leave those figures nearly as they are. Only 16 of the listed crystals were compared, so the rest are unchecked, as are films of Sb, Bi and compounds.", "properties": {"work of adhesion": {"bar": "missed, with an error in a change of 0.73 J/m² where at most 0.45 was allowed, and 73% of signs right where 80% were needed", "least_change_taken_as_resolved": "0.8 J/m²"}}, "failed": {"a work of adhesion's change between two substrates": "an error in a change of 0.68 J/m², against a bar of 0.45 and 0.60 for predicting no change"}}, "work_of_adhesion_J_per_m2": 0.66, "work_to_part_J_per_m2": 0.66, "work_to_part_before_sides_relax_J_per_m2": 0.79, "work_to_part_by_PET_MAD_J_per_m2": 0.4, "given_back_as_sides_relax_J_per_m2": {"film": 0.02, "ceramic": 0.11}, "contact_angle_degrees": 130, "metal_surface_energy_J_per_m2": 1.85, "ceramic_surface_energy_mean_of_both_faces_J_per_m2": 0.94, "first_layer_above_highest_ceramic_atom_angstrom": 2.08, "first_layer_to_nearest_ceramic_atom": {"Cu–O": {"least_angstrom": 2.1, "mean_angstrom": 2.81, "film_atoms": 14, "film_atoms_near_the_least": 4, "near_means_within_angstrom": 0.35}, "Cu–Sc": {"least_angstrom": 3.35, "mean_angstrom": 3.7, "film_atoms": 14, "film_atoms_near_the_least": 8, "near_means_within_angstrom": 0.35}, "Cu–P": {"least_angstrom": 3.25, "mean_angstrom": 3.7, "film_atoms": 14, "film_atoms_near_the_least": 4, "near_means_within_angstrom": 0.35}}, "in_the_top_angstrom_of_a_cell_of_the_bare_face": "2 O", "area_angstrom2": 76.0, "film_principal_strains": [0.0035, -0.0145], "angle_as_laid_between_film_shortest_in_plane_bond_and_face_shortest_repeat_degrees": 10.7, "k_mesh": [4, 2, 1], "electron_barrier_with_HSE06_edges_eV": 2.14, "ceramic_HSE06_gap_on_its_mesh_eV": 6.75, "barrier_range_over_the_middle_atoms_eV": 0.13, "barrier_definition": "The bulk's HSE06 conduction edge, lined up on the electrostatic potential at the slab's middle atoms, less the slab's r²SCAN+rVV10 Fermi level. The range is the span of those atoms' line-ups. That span is between single sites of a thin, relaxed slab, and isn't the mean's error. In 173 test designs the innermost atoms alone moved the mean by at most about 0.25 eV.", "bulk_HSE06_and_r2SCAN_edges_seconds_on_16_CPUs": 99, "crystals": ["ScPO₄ is indexed in I41/amd, with a = 6.565 Å, c = 5.790 Å, as DFT relaxed it. It started from the Crystallography Open Database's entry 9001949, which PET-MAD relaxed first."], "structure_relaxed_by_PET_MAD": {"cell_angstrom": [[0.0, 6.565, 0.0], [-11.579, 0.0, 0.0], [0.0, 0.0, 28.254]], "elements": ["O", "O", "O", "O", "Sc", "Sc", "Sc", "Sc", "P", "P", "O", "O", "P", "P", "O", "O", "O", "O", "O", "O", "O", "O", "O", "O", "O", "O", "O", "O", "Sc", "Sc", "Sc", "Sc", "P", "P", "P", "P", "O", "O", "O", "O", "O", "O", "O", "O", "O", "O", "O", "O", "O", "O", "O", "O", "Sc", "Sc", "Sc", "Sc", "P", "P", "P", "P", "O", "O", "O", "O", "O", "O", "O", "O", "O", "O", "O", "O", "Cu", "Cu", "Cu", "Cu", "Cu", "Cu", "Cu", "Cu", "Cu", "Cu", "Cu", "Cu", "Cu", "Cu", "Cu", "Cu", "Cu", "Cu", "Cu", "Cu", "Cu", "Cu", "Cu", "Cu", "Cu", "Cu", "Cu", "Cu", "Cu", "Cu", "Cu", "Cu", "Cu", "Cu", "Cu", "Cu", "Cu", "Cu", "Cu", "Cu", "Cu", "Cu", "Cu", "Cu", "Cu", "Cu", "Cu", "Cu", "Cu", "Cu", "Cu", "Cu", "Cu", "Cu", "Cu", "Cu"], "positions_angstrom": [[-1.841, 0.001, 5.501], [-7.631, 0.001, 5.501], [-2.501, 3.282, 5.5], [-8.291, 3.282, 5.5], [-4.249, 3.284, 6.745], [-10.039, 3.284, 6.745], [-5.882, 0.0, 6.744], [-0.093, 0.0, 6.744], [-2.889, 0.0, 6.591], [-8.678, 0.0, 6.591], [-3.914, 5.397, 6.571], [-9.703, 5.397, 6.571], [-1.454, 3.283, 6.59], [-7.244, 3.283, 6.59], [-3.911, 1.169, 6.576], [-9.701, 1.169, 6.576], [-0.43, 2.115, 6.573], [-6.219, 2.115, 6.573], [-0.43, 4.452, 6.573], [-6.22, 4.452, 6.573], [-1.984, 6.563, 7.872], [-7.774, 6.563, 7.872], [-2.358, 3.284, 7.872], [-8.148, 3.284, 7.872], [-5.323, 6.564, 8.785], [-11.112, 6.564, 8.785], [-4.81, 3.283, 8.785], [-10.6, 3.283, 8.785], [-1.448, 0.0, 9.972], [-7.237, 0.0, 9.972], [-2.895, 3.282, 9.972], [-8.685, 3.282, 9.972], [-5.79, 3.282, 9.972], [-0.0, 3.282, 9.972], [-4.342, 0.0, 9.972], [-10.132, 0.0, 9.972], [-0.975, 4.47, 9.972], [-6.765, 4.47, 9.972], [-3.367, 5.378, 9.972], [-9.157, 5.378, 9.972], [-0.975, 2.095, 9.972], [-6.765, 2.095, 9.972], [-3.367, 1.187, 9.972], [-9.157, 1.187, 9.972], [-4.823, 3.286, 11.18], [-10.608, 3.279, 11.176], [-5.315, 0.005, 11.176], [-11.099, -0.002, 11.181], [-2.392, 3.271, 12.113], [-8.173, 3.275, 12.107], [-1.953, 6.575, 12.115], [-7.752, 6.571, 12.113], [-4.306, 3.286, 13.222], [-10.095, 3.28, 13.213], [-5.827, 6.566, 13.221], [-0.036, 6.561, 13.228], [-2.915, 6.558, 13.321], [-8.694, 6.573, 13.335], [-1.433, 3.291, 13.321], [-7.231, 3.276, 13.331], [-3.898, 1.182, 13.35], [-9.708, 1.173, 13.355], [-0.448, 2.103, 13.355], [-6.218, 2.111, 13.355], [-3.922, 5.388, 13.302], [-9.679, 5.385, 13.365], [-0.427, 4.461, 13.305], [-6.25, 4.465, 13.362], [-1.936, 6.518, 14.497], [-7.677, 6.608, 14.479], [-2.416, 3.338, 14.493], [-8.254, 3.248, 14.47], [-3.506, 1.915, 16.639], [-2.625, 6.157, 16.519], [-1.834, 3.766, 16.521], [-5.908, 2.382, 16.594], [-5.112, 0.045, 16.6], [-4.329, 4.281, 16.61], [-8.427, 2.874, 16.508], [-7.61, 0.483, 16.517], [-6.738, 4.719, 16.652], [-10.923, 3.325, 16.6], [-10.113, 0.983, 16.597], [-9.306, 5.199, 16.638], [-12.523, 1.441, 16.646], [-11.702, 5.656, 16.628], [-3.176, 3.341, 18.636], [-2.356, 0.984, 18.635], [-1.544, 5.204, 18.597], [-5.665, 3.806, 18.67], [-4.845, 1.462, 18.664], [-3.99, 5.689, 18.627], [-8.147, 4.268, 18.632], [-7.334, 1.927, 18.579], [-6.501, 6.166, 18.638], [-10.629, 4.74, 18.674], [-9.783, 2.404, 18.619], [-8.959, 0.061, 18.628], [-12.298, 2.88, 18.638], [-11.45, 0.525, 18.671], [-2.899, 4.764, 20.698], [-2.072, 2.42, 20.698], [-1.244, 0.075, 20.698], [-5.38, 5.233, 20.698], [-4.553, 2.889, 20.698], [-3.726, 0.544, 20.698], [-7.861, 5.702, 20.698], [-7.034, 3.358, 20.698], [-6.207, 1.013, 20.698], [-10.343, 6.171, 20.698], [-9.516, 3.826, 20.698], [-8.688, 1.482, 20.698], [-11.997, 4.296, 20.698], [-11.17, 1.951, 20.698], [-3.45, 1.951, 22.754], [-2.623, 6.171, 22.754], [-1.796, 3.827, 22.754], [-5.931, 2.42, 22.754], [-5.104, 0.075, 22.754], [-4.277, 4.296, 22.754], [-8.413, 2.889, 22.754], [-7.586, 0.544, 22.754], [-6.758, 4.764, 22.754], [-10.894, 3.358, 22.754], [-10.067, 1.013, 22.754], [-9.24, 5.233, 22.754], [-12.548, 1.482, 22.754], [-11.721, 5.702, 22.754]]}, "structure_relaxed_by_DFT": {"cell_angstrom": [[0.0, 6.565, 0.0], [-11.579, 0.0, 0.0], [0.0, 0.0, 28.254]], "elements": ["O", "O", "O", "O", "Sc", "Sc", "Sc", "Sc", "P", "P", "O", "O", "P", "P", "O", "O", "O", "O", "O", "O", "O", "O", "O", "O", "O", "O", "O", "O", "Sc", "Sc", "Sc", "Sc", "P", "P", "P", "P", "O", "O", "O", "O", "O", "O", "O", "O", "O", "O", "O", "O", "O", "O", "O", "O", "Sc", "Sc", "Sc", "Sc", "P", "P", "P", "P", "O", "O", "O", "O", "O", "O", "O", "O", "O", "O", "O", "O", "Cu", "Cu", "Cu", "Cu", "Cu", "Cu", "Cu", "Cu", "Cu", "Cu", "Cu", "Cu", "Cu", "Cu", "Cu", "Cu", "Cu", "Cu", "Cu", "Cu", "Cu", "Cu", "Cu", "Cu", "Cu", "Cu", "Cu", "Cu", "Cu", "Cu", "Cu", "Cu", "Cu", "Cu", "Cu", "Cu", "Cu", "Cu", "Cu", "Cu", "Cu", "Cu", "Cu", "Cu", "Cu", "Cu", "Cu", "Cu", "Cu", "Cu", "Cu", "Cu", "Cu", "Cu", "Cu", "Cu"], "positions_angstrom": [[-1.841, 0.001, 5.501], [-7.631, 0.001, 5.501], [-2.501, 3.282, 5.5], [-8.291, 3.282, 5.5], [-4.249, 3.284, 6.745], [-10.039, 3.284, 6.745], [-5.882, 0.0, 6.744], [-0.093, 0.0, 6.744], [-2.889, 0.0, 6.591], [-8.678, 0.0, 6.591], [-3.914, 5.397, 6.571], [-9.703, 5.397, 6.571], [-1.454, 3.283, 6.59], [-7.244, 3.283, 6.59], [-3.911, 1.169, 6.576], [-9.701, 1.169, 6.576], [-0.43, 2.115, 6.573], [-6.219, 2.115, 6.573], [-0.43, 4.452, 6.573], [-6.22, 4.452, 6.573], [-1.984, 6.563, 7.872], [-7.774, 6.563, 7.872], [-2.358, 3.284, 7.872], [-8.148, 3.284, 7.872], [-5.323, 6.564, 8.785], [-11.112, 6.564, 8.785], [-4.81, 3.283, 8.785], [-10.6, 3.283, 8.785], [-1.448, 0.0, 9.972], [-7.237, 0.0, 9.972], [-2.895, 3.282, 9.972], [-8.685, 3.282, 9.972], [-5.79, 3.282, 9.972], [-0.0, 3.282, 9.972], [-4.342, 0.0, 9.972], [-10.132, 0.0, 9.972], [-0.975, 4.47, 9.972], [-6.765, 4.47, 9.972], [-3.367, 5.378, 9.972], [-9.157, 5.378, 9.972], [-0.975, 2.095, 9.972], [-6.765, 2.095, 9.972], [-3.367, 1.187, 9.972], [-9.157, 1.187, 9.972], [-4.812, 3.285, 11.162], [-10.6, 3.279, 11.159], [-5.323, 0.005, 11.158], [-11.11, -0.002, 11.162], [-2.4, 3.281, 12.067], [-8.185, 3.283, 12.057], [-1.944, 6.574, 12.068], [-7.74, 6.572, 12.06], [-4.305, 3.291, 13.259], [-10.095, 3.284, 13.249], [-5.832, 6.573, 13.25], [-0.043, 6.566, 13.261], [-2.915, 6.562, 13.27], [-8.695, 6.577, 13.274], [-1.433, 3.295, 13.271], [-7.232, 3.28, 13.273], [-3.894, 1.187, 13.291], [-9.702, 1.18, 13.282], [-0.453, 2.105, 13.296], [-6.225, 2.112, 13.283], [-3.918, 5.392, 13.254], [-9.674, 5.388, 13.301], [-0.429, 4.465, 13.257], [-6.253, 4.469, 13.299], [-1.933, 6.525, 14.442], [-7.681, 6.608, 14.418], [-2.419, 3.334, 14.439], [-8.248, 3.252, 14.415], [-3.499, 1.886, 16.56], [-2.625, 6.121, 16.475], [-1.816, 3.74, 16.482], [-5.898, 2.352, 16.523], [-5.104, 0.016, 16.523], [-4.32, 4.247, 16.533], [-8.422, 2.839, 16.463], [-7.598, 0.456, 16.472], [-6.725, 4.691, 16.573], [-10.909, 3.298, 16.519], [-10.11, 0.958, 16.515], [-9.292, 5.171, 16.564], [-12.516, 1.411, 16.565], [-11.688, 5.627, 16.538], [-3.172, 3.327, 18.564], [-2.348, 0.978, 18.555], [-1.528, 5.197, 18.529], [-5.657, 3.789, 18.598], [-4.834, 1.443, 18.594], [-3.987, 5.672, 18.558], [-8.138, 4.26, 18.555], [-7.32, 1.917, 18.518], [-6.491, 6.148, 18.569], [-10.622, 4.723, 18.598], [-9.779, 2.388, 18.552], [-8.958, 0.047, 18.555], [-12.284, 2.863, 18.566], [-11.445, 0.507, 18.594], [-2.894, 4.778, 20.618], [-2.067, 2.434, 20.618], [-1.24, 0.089, 20.618], [-5.376, 5.247, 20.618], [-4.548, 2.903, 20.618], [-3.721, 0.558, 20.618], [-7.857, 5.716, 20.618], [-7.03, 3.372, 20.618], [-6.203, 1.027, 20.618], [-10.338, 6.185, 20.618], [-9.511, 3.841, 20.618], [-8.684, 1.496, 20.618], [-11.992, 4.31, 20.618], [-11.165, 1.965, 20.618], [-3.446, 1.965, 22.674], [-2.619, 6.185, 22.674], [-1.792, 3.841, 22.674], [-5.927, 2.434, 22.674], [-5.1, 0.089, 22.674], [-4.273, 4.31, 22.674], [-8.408, 2.903, 22.674], [-7.581, 0.558, 22.674], [-6.754, 4.778, 22.674], [-10.89, 3.372, 22.674], [-10.062, 1.027, 22.674], [-9.235, 5.248, 22.674], [-12.544, 1.496, 22.674], [-11.717, 5.716, 22.674]]}, "run_times": ["search of a film's placings with PET-MAD (128 atoms): 137 s on 16 vCPUs (AMD EPYC).", "r²SCAN+rVV10 relaxation of a slab, 5 runs (56 to 128 atoms): 43 to 296 s each on 16 vCPUs (AMD EPYC, Intel Xeon).", "r²SCAN+rVV10 levels of a slab (128 atoms): 96 s on 16 vCPUs (AMD EPYC)."]}